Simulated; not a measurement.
{"formula": "Au6ZnIn", "space_group": "Fmmm", "property": "optical response and colour of a metal", "method": {"name": "r²SCAN", "program": "dft", "known_error": "In our tests on 21 metals, its reflectance near 633 nm missed the measured one by 4 percentage points in the median, but by 19 to 28 in copper, TiN and AuAl₂, and in an earlier test by 38 in VN."}, "notes": ["The spectrum is that of independent particles, without local fields or spin–orbit coupling. The free electrons' damping isn't calculated, but taken as 0.1 eV. The transitions between bands are smeared by 0.1 eV, and their lifetimes, which would smooth peaks and dips, are left out.", "A reflectance is a flat surface's at normal incidence, and the colour is that of its mirror reflection in daylight. They and ε are means over polarisations. The film is free-standing and has that mean ε, and the sunlight is AM1.5G. The sphere is far smaller than the wavelength, and a value for a range is a mean over photon energy.", "r²SCAN puts the filled d bands of Au too high, so any transitions from them begin too low, in a true metal by some tenths of an eV.", "The lowest plasmon is taken as the first energy at which ε₁ rises through zero with an ε₂ under 2, or under 5 if that zero is sharp."], "structure": {"cell": {"a": 6.965, "b": 7.192, "c": 11.397}, "sites": [["Au", "8i", 0, 0, 0.2422], ["Au", "16j", 0.25, 0.25, 0.1231], ["Zn", "4a", 0, 0, 0], ["In", "4b", 0, 0, 0.5]], "relaxed_in": "r²SCAN", "starting_structure": "a calculated one from the Alexandria database"}, "values": {"unscreened_plasma_energy_of_free_electrons_eV": 8.12, "least_unscreened_plasma_energy_over_polarisations_eV": 7.6, "polarisation_of_plasmon_and_onset": "none, as they are those of the mean ε", "lowest_plasmon_eV": null, "interband_onset_eV": null, "reflectance_percent": {"450 nm": 51, "550 nm": 78, "633 nm": 83, "650 nm": 84}, "permittivity_at_633_nm": {"ε1": -16, "ε2": 7.3}, "interband_ε2": {"0.5 eV": 74, "0.75 eV": 41, "1 eV": 21, "1.25 eV": 13, "1.5 eV": 8.7, "2 eV": 6.3, "3 eV": 6.6, "5 eV": 4.6}, "plasmonic_quality_−ε1/ε2_at_633_nm": 2.2, "colour_CIELAB": {"L*": 90, "a*": -3, "b*": 21, "C*": 21}, "sunlight_absorbed_by_an_opaque_piece_percent": 19, "daylight_through_a_10_nm_film_percent": 44, "width_of_hyperbolic_range_eV": 0.0, "absorption_of_a_small_sphere_in_water_um2_per_um3": {"400 to 700 nm": 28, "700 to 1350 nm": 1.4}, "mean_interband_ε2_from_800_to_2500_nm": 28}, "ground_state": {"method": "r²SCAN", "program": "dft", "energy_above_hull_meV_per_atom": 47, "magnetic_order": "none"}, "notes_on_the_results": {"notes": ["The free electrons' plasma energy is 8.12 eV (8.3 along a, 8.4 along b and 7.6 along c). The mean ε₁ first rises through zero at 5.83 eV, but with an ε₂ of 4.3 that is too damped to count as a plasmon. With such a loss a zero counts only if its width is under a fifth of its energy, and this one's width is 4.79 eV. The mean ε has no plasmon up to 22 eV.", "Up to 8 eV, the mean ε₂ of the transitions between bands has a local peak of 8.4 at 3.4 eV. It is already over 1 at 0.3 eV, the lowest energy that is looked at, so no onset is given.", "At 633 nm, depending on the polarisation, it reflects 82% along a, 82% along b and 86% along c, a contrast of 4 points.", "The absorption of a small sphere of it in water has no strong, clear peak between 0.5 and 5 eV, but rises to 88 μm² per μm³ by 5 eV. The sphere's plasmon needs ε₁ near −3.5 and a small ε₂.", "From 5.41 eV to 7.01 eV, ε₁ is negative for one polarisation and positive for another, and that is the widest of several such stretches. But to count as hyperbolic it has to be larger in size than ε₂ in both, and no such range is 0.05 eV wide. Within that stretch it comes nearest at 5.80 eV, where ε is −0.38 + 4.2i along a, −0.23 + 4.1i along b and 0.43 + 4.7i along c."]}, "run_times": {"this_property": ["r²SCAN single point with independent-particle optics (8 atoms, 480 k-points, 240-point k-mesh for the optics, 115 bands, k·p interpolation between the k-points): 89 s on 4 vCPUs (AMD EPYC)."]}}